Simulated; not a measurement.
{"formula": "CuZrTiS4", "space_group": "Imma", "property": "Bader charges", "method": {"name": "r²SCAN, with Bader's analysis of the density", "program": "our DFT code", "known_error": "In our tests on over 100 crystals, our DFT code's and VASP's mean charges of an element differed by 0.01 e in the median, and by about 0.3 e at most, in perchlorates, where our DFT code's match a calculation with all the electrons."}, "notes": ["A Bader charge is not an oxidation state: in a salt it's usually smaller, and in an alloy it also counts how the atoms share the space.", "Our own script averages the atoms' charges, and gives any maximum of the density on a bond between two like atoms of a non-metal or metalloid to those atoms.", "Electrons between the atoms, as in an electride, count as an atom's unless the density has a maximum there.", "The remaining notes are on the crystal's structure and ground state.", "Without a U, r²SCAN can turn an insulating sulfide or selenide with moments into a metal, as r²SCAN did GaV₄S₈ in our tests, though most such metals had no gap in HSE06 either."], "caution": "The crystal's structure or ground state is in some doubt; see the notes after the results.", "values": {"mean_charges_e": {"Cu": 0.61, "Zr": 2.12, "Ti": 1.76, "S": -1.12}, "mean_basin_volumes_Å3": {"Cu": 13.7, "Zr": 12.5, "Ti": 9.5, "S": 24.3}}, "structure": {"cell": {"a": 7.142, "b": 7.317, "c": 10.186}, "sites": [["Cu", "4e", 0, 0.25, 0.631], ["Zr", "4a", 0, 0, 0], ["Ti", "4c", 0.25, 0.25, 0.25], ["S", "8h", 0, 0.014, 0.2517], ["S", "8i", 0.2495, 0.25, 0.4931]], "relaxed_in": "r²SCAN", "starting_structure": "a calculated one from the Materials Project"}, "ground_state": {"method": "r²SCAN", "program": "our DFT code", "energy_above_hull_meV_per_atom": 5, "magnetic_order": "ferromagnetic", "kind_of_order_is_decided_in_this_method": false}, "notes_on_the_results": {"notes": ["The remaining notes are on the crystal's structure and ground state.", "The magnetic order is undecided, since the lowest states are too close to rank with confidence. DFT often gives a metal weak moments that the real one lacks, so this one's may not be real."]}, "run_times": {"this_property": ["Our DFT code, r²SCAN single point with Bader charges (14 atoms, 384 k-points, spin-polarised): 46 s on 16 vCPUs (AMD EPYC)."]}}